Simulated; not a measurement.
{"series": "AlF2*, on the clean faces of conductors", "what_changes": "the face", "about": "These values are gathered from the members' own records, and the series may have further members that aren't given here. A pair of members is compared in the methods that have both. The methods disagree on it if two put it in opposite orders, each by more than any stated margin, and it's otherwise too close to tell if one is within that margin. Signs are counted likewise. A percentage is null where the mean size is within the margin. Agreement between methods doesn't show that they're right.", "quantities": [{"quantity": "the energy of Al(solid) + 2 HF(g) → AlF2* + H2(g), in eV", "methods_and_checks": ["Plane-wave PAW DFT. rev-vdW-DF2 made the structures and vibrations, from starts that learned potentials proposed, and r²SCAN+rVV10, optB88-vdW and RPBE are single points on those structures. optB88-vdW is close kin to rev-vdW-DF2, so their agreement shows little, and RPBE has no dispersion, so it binds large fragments too weakly. A star marks what is adsorbed. Each fragment is alone in its cell on a clean face, where a film that grows is crowded and rough. Energies are electronic, with no zero-point energy unless they say so. Against 9 binding energies of H, O and small molecules on Ru, Rh and Ir, derived from measurements, the mean absolute error was 0.33 eV (29% of the mean size) in rev-vdW-DF2, 0.49 (43%) in r²SCAN+rVV10, 0.33 (29%) in optB88-vdW and 0.29 (25%) in RPBE. In rev-vdW-DF2, all of them were too strong. RPBE's error is mostly that of NH₃ and two alkanes, which it binds too weakly or not at all. In rev-vdW-DF2, 7 differences between them of over 0.2 eV (0.61 on average) were 25% off, and 100% had the right sign. So rev-vdW-DF2 missed our pass mark (0.2 eV and 25%, with differences under 50% off and 85% right in sign). Trends between faces are barely tested. No measured case had a halogen, a precursor or a large ligand, or was on Mo or a compound. In all 26 whole reactions that were checked against tabulated enthalpies (of metal halides, carbonyls and RuO₄), all four methods put the way from the gaseous precursor to the film too far uphill, by a mean 1.6 to 1.9 eV a molecule (47% to 57% of the mean size). Their spread doesn't show this error, and how it's shared among the steps is unknown."], "members": [{"member": "Al₃Ta(110)", "rev-vdW-DF2": -3.61, "r²SCAN+rVV10": -3.81, "optB88-vdW": -3.85, "RPBE": -3.12}, {"member": "Al₃Ti(110)", "rev-vdW-DF2": -3.84, "r²SCAN+rVV10": -4.04, "optB88-vdW": -4.08, "RPBE": -3.35}, {"member": "CoAl(110)", "rev-vdW-DF2": -4.18, "r²SCAN+rVV10": -4.35, "optB88-vdW": -4.44, "RPBE": -3.6}, {"member": "D0₂₃-ZrAl₃(110)", "rev-vdW-DF2": -3.83, "r²SCAN+rVV10": -3.99, "optB88-vdW": -4.06, "RPBE": -3.36}, {"member": "Ir(111)", "rev-vdW-DF2": -4.16, "r²SCAN+rVV10": -4.5, "optB88-vdW": -4.43, "RPBE": -3.53}, {"member": "IrAl(110)", "rev-vdW-DF2": -4.6, "r²SCAN+rVV10": -4.88, "optB88-vdW": -4.87, "RPBE": -4.02}, {"member": "Mo(110)", "rev-vdW-DF2": -3.94, "r²SCAN+rVV10": -4.16, "optB88-vdW": -4.21, "RPBE": -3.4}, {"member": "Mo(111)", "rev-vdW-DF2": -4.91, "r²SCAN+rVV10": -5.33, "optB88-vdW": -5.11, "RPBE": -4.25}, {"member": "Mo(321)", "rev-vdW-DF2": -4.62, "r²SCAN+rVV10": -4.92, "optB88-vdW": -4.85, "RPBE": -4.02}, {"member": "Ni₂Al₃(10-11)", "rev-vdW-DF2": -3.82, "r²SCAN+rVV10": -3.92, "optB88-vdW": -4.13, "RPBE": -3.4}, {"member": "Pt(111)", "rev-vdW-DF2": -4.33, "r²SCAN+rVV10": -4.64, "optB88-vdW": -4.64, "RPBE": -3.75}, {"member": "Rh(100)", "rev-vdW-DF2": -4.18, "r²SCAN+rVV10": -4.49, "optB88-vdW": -4.44, "RPBE": -3.56}, {"member": "Rh(111)", "rev-vdW-DF2": -4.05, "r²SCAN+rVV10": -4.33, "optB88-vdW": -4.33, "RPBE": -3.43}, {"member": "Rh(211)", "rev-vdW-DF2": -4.49, "r²SCAN+rVV10": -4.86, "optB88-vdW": -4.75, "RPBE": -3.79}, {"member": "RhAl(110)", "rev-vdW-DF2": -4.35, "r²SCAN+rVV10": -4.56, "optB88-vdW": -4.61, "RPBE": -3.75}, {"member": "Ru(0001)", "rev-vdW-DF2": -4.0, "r²SCAN+rVV10": -4.28, "optB88-vdW": -4.26, "RPBE": -3.38}, {"member": "RuAl(100)", "rev-vdW-DF2": -3.75, "r²SCAN+rVV10": -3.72, "optB88-vdW": -4.08, "RPBE": -3.14}, {"member": "RuAl(110)", "rev-vdW-DF2": -4.1, "r²SCAN+rVV10": -4.28, "optB88-vdW": -4.36, "RPBE": -3.47}, {"member": "W(110)", "rev-vdW-DF2": -4.02, "r²SCAN+rVV10": -4.31, "optB88-vdW": -4.27, "RPBE": -3.48}, {"member": "γ-TiAl(110)", "rev-vdW-DF2": -3.94, "r²SCAN+rVV10": -4.17, "optB88-vdW": -4.18, "RPBE": -3.46}], "agreement": {"margin": 0.05, "all methods but RPBE": {"on_each_member's_sign": {"agree": 20, "disagree": 0}, "on_each_pair's_order": {"agree": 166, "disagree": 2, "too_close_to_tell": 22}}, "all methods": {"on_each_member's_sign": {"agree": 20, "disagree": 0}, "on_each_pair's_order": {"agree": 151, "disagree": 4, "too_close_to_tell": 35}}, "r²SCAN+rVV10 against rev-vdW-DF2": {"on_each_member's_sign": {"agree": 20, "disagree": 0}, "on_each_pair's_order": {"agree": 171, "disagree": 1, "too_close_to_tell": 18}, "mean_difference": -0.241, "mean_absolute_difference_as_percent_of_the_mean_size": 5.9, "mean_absolute_difference_in_changes_between_members_as_percent_of_their_mean_size": 29.5}, "optB88-vdW against rev-vdW-DF2": {"on_each_member's_sign": {"agree": 20, "disagree": 0}, "on_each_pair's_order": {"agree": 172, "disagree": 0, "too_close_to_tell": 18}, "mean_difference": -0.262, "mean_absolute_difference_as_percent_of_the_mean_size": 6.3, "mean_absolute_difference_in_changes_between_members_as_percent_of_their_mean_size": 8.7}, "RPBE against rev-vdW-DF2": {"on_each_member's_sign": {"agree": 20, "disagree": 0}, "on_each_pair's_order": {"agree": 159, "disagree": 1, "too_close_to_tell": 30}, "mean_difference": 0.573, "mean_absolute_difference_as_percent_of_the_mean_size": 13.9, "mean_absolute_difference_in_changes_between_members_as_percent_of_their_mean_size": 21.6}}}]}